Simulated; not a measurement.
{"formula": "Fe6CoGe", "space_group": "P4/mmm", "property": "magnetic ground state among collinear orders", "method": {"name": "r²SCAN", "program": "dft", "known_error": "On metals of V to Ni other than oxides and halides in our tests, it told rightly whether a magnet has a net moment or is an antiferromagnet in 82 of 96, made strong magnets' net moments 14% too large on average, and gave moments to 13 of 22 that have no magnetic order. Its competing phases and elements may have used one too. Put on one zero, their energies agreed within 0.13 meV per atom in nine of ten, but about one magnetic run in fifty ended in another state."}, "notes": ["The moments are spins alone, and a site's is that within a sphere whose radius is about 0.4 of its atom's shortest bond.", "A label such as Fe1 counts that element's sites, in the structure's order.", "Moments that are too large can reverse the polarisation's sign, as they do in iron.", "r²SCAN puts the magnetic metals Cr, Fe and Co too low in energy beside many of their compounds, so one that has been made can seem unstable, most of all where that element is among its competing phases.", "In our tests r²SCAN made most magnetic metals' net moments too large, a few by over half. A weak moment can be several times too large, and even a large one may not be real."], "caution": "Some of these results are doubtful; see the notes after them.", "values": {"magnetic_order": "ferromagnetic", "kind_of_order_is_decided_in_this_method": true, "net_moment_μB_per_formula_unit": 17.77, "magnetisation_T": 2.18, "site_moments_μB": {"Fe1": 2.74, "Fe2": 2.61, "Fe3": 2.8, "Co": 2.04, "Ge": -0.07}, "spin_polarisation_at_fermi_level_percent": -43, "list_of_orders": [{"order": "parallel spins", "energy_meV_per_magnetic_atom": 0}, {"order": "spins opposed in none of the Fe2–Fe3 pairs at 2.46 Å, none of the Co–Fe3 pairs at 2.46 Å and half of the Fe1–Fe3 pairs at 2.52 Å", "energy_meV_per_magnetic_atom": 78}, {"order": "spins opposed in all of the Fe2–Fe3 pairs at 2.46 Å, none of the Co–Fe3 pairs at 2.46 Å and none of the Fe1–Fe3 pairs at 2.52 Å", "energy_meV_per_magnetic_atom": 206}]}, "structure": {"cell": {"a": 4.065, "c": 5.759}, "sites": [["Fe", "1a", 0, 0, 0], ["Fe", "1d", 0.5, 0.5, 0.5], ["Fe", "4i", 0, 0.5, 0.2599], ["Co", "1b", 0, 0, 0.5], ["Ge", "1c", 0.5, 0.5, 0]], "relaxed_in": "r²SCAN", "starting_structure": "a calculated one from the Open Quantum Materials Database"}, "ground_state": {"method": "r²SCAN", "program": "dft", "energy_above_hull_meV_per_atom": 31}, "notes_on_the_results": {"notes": ["By their coarse meshes of k-points, the list's energies can be several meV off.", "The polarisation is averaged over about 0.1 eV, and is negative since it favours the minority spin.", "This is the lowest state found from 19 collinear starts. The list's distances and energies, per Fe or Co atom, are from rougher runs with fewer k-points, on the structure relaxed from parallel spins. With the two compared states relaxed and with the full k-points, the best other state lies 74 meV per Fe or Co atom higher. The list leaves out further states, from +209 up."]}}